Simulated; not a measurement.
{"property": "XPS core-level shifts at a defect", "host": "wurtzite ZnO", "formula": "ZnO", "space_group": "P6_3mc", "defect": "Au on a site of Zn", "symbol": "Au_Zn(+1)", "charge": 1, "series": ["Core-level shifts of the host's atoms around a guest on a site of Zn in wurtzite ZnO"], "method": "Every value is calculated by DFT, and not measured, in the plane-wave PAW program VASP 6.6.1. The cell has 140 sites, on a lattice from r²SCAN in our DFT code, with one mean-value k-point, a cutoff of 410 eV, a finer grid for the density than usual and the PAW files Au, O and Zn. The start is the lowest state of this charge in an earlier search of many sites, shapes and spins, in r²SCAN and HSE06. Its relaxation is in the meta-GGA r²SCAN, as a closed shell. That state's bonds, charges and core levels are used to choose at most three atoms, within 5.5 Å of the defect. On that structure, r²SCAN, the screened hybrid HSE06 and the GGA PBEsol give each one's binding energy as the difference of two total energies (ΔSCF), without and with a whole core hole. Its electron leaves the cell, the valence electrons relax, and the atoms and the other core electrons are held. The hole has no spin, and there is no spin–orbit coupling. Such an energy holds a constant of the PAW file, so only its shift is given, from a reference in the same supercell. Our own code aligns each cell with the perfect one by its far atoms' core levels, and takes out the potential of a charged defect's images, as Kumagai and Oba's point charges (Phys. Rev. B 89, 195205) in the crystal's calculated static permittivity. Bader charges are from critic2, with the smooth valence density summed in the whole density's basins, so they can differ from all-electron ones. The warm-ups start from neutral atoms' density, which in a charged cell draws a harmless warning from VASP's mixer (BRMIX).", "definitions": "A positive shift is to a higher binding energy. It's that between two peaks of one sample, with one Fermi level, in the limit of few defects. A defect that moves the Fermi level also moves all the peaks together, which isn't counted. A charged defect's own potential is counted, with no screening by free carriers or by a nearby defect of the other sign. The initial-state part is from the Kohn–Sham core level in the ground state, and the screening part is the rest, which is negative where the electrons screen the hole better than at the reference. The final state is the one that an SCF with a closed shell reached, and there are no satellites, widths or intensities. Few atoms lie beside a dilute defect, so a shift doesn't show that its peak could be seen. A small v is a vacancy.", "lab_check": "This method missed its lab check, whose mark was a mean miss of 25%. On 36 shifts of a host's atom with one or two known bonds changed, r²SCAN's mean miss was 0.63 eV, or 56% of the measured shifts' mean size (59% in HSE06 and 52% in PBEsol). Of the 34 that were measured at 0.3 eV or more, it gave 33 the right sign and 1 almost no shift, but it gave the smaller shift of Si–H in silicon the wrong sign. All are lines of O, C, Si, Ge or As, so no metal's line was checked, and none was measured at a lone defect in a bulk crystal. They are of the same bond at a surface, at an interface or in a film, where its strain, screening and charge differ. Our shift was too large in 13 of the 14 where our defect was charged (mostly O–H), and too small in 15 of the 22 where it was neutral. On 6 shifts between two forms of a guest, mostly in heavily doped or implanted samples, r²SCAN's mean miss was 2.55 eV (89%), with every sign right. Most of that miss is from two shifts in SiO₂ between forms of opposite charge, which it made about 2.5 times too large.", "known_error": "In our tests in r²SCAN, a cell about twice as large moved 35 shifts at 16 charged defects by a mean 0.02 eV (1.5% of their mean size) and at most 0.08, and 12 shifts at 6 neutral ones by a mean 0.04 eV (6%) and at most 0.15, at a deep defect in silicon. A cutoff of 600 eV with harder PAW files for the light elements moved 20 shifts by a mean 0.01 eV (0.7%). Like atoms' core levels in the perfect cells differ by up to 0.04 eV, and mostly by under 0.01, so a shift of under 0.1 eV means little. Searching 47 defects again, with three times the random moves, found a state that was over 0.1 eV lower at 5 of their 154 stable charges (3%), all in oxides.", "notes": ["Au's PAW file holds its 5s and 5p shells frozen. It wasn't tested, but in our tests on gas molecules such files made W's and Pt's 4f shifts 31 and 4% larger than all-electron ΔSCF's in PySCF."], "lines": [{"line": "Au 4f", "atom": "Au1", "which": "the defect's own Au", "neighbours_in_r²SCAN": "5 O at 2.05 to 2.51 Å", "Bader_charge_in_r²SCAN_e": 1.05, "against": "the line of Au_Zn(-1) in the same crystal", "no_value": {"r²SCAN": "With the core hole, the far atoms feel about half of the usual charge or less, by a rough test of ours. So unless a filled defect level is only polarised, the valence band may have given the defect much of an electron, leaving a hole spread over the cell, whose energy this cell can't give."}}, {"line": "O 1s", "atom": "O4", "which": "the O whose bonds the defect changes most, or one of several such, which is on or near a site of its own, 2.1 Å from the nearest part of the defect", "neighbours_in_r²SCAN": "3 Zn at 2.00 to 2.08 Å and 1 Au at 2.06 Å", "Bader_charge_in_r²SCAN_e": -1.1, "against": "the line of O in the perfect crystal", "note": "With the hole the far atoms feel only part of the charge that they do of a hole in the perfect crystal (72% in PBEsol). So some charge may have fallen towards that hole, or another final state may lie close by, and this shift is less sure.", "shift_eV": {"r²SCAN": 0.77, "HSE06": 0.92, "PBEsol": 0.74}, "agreement_between_methods": "The three methods agree on the sign. They span 0.18 eV, or 22% of their mean size.", "parts_in_r²SCAN_eV": {"initial_state": 1.29, "screening": -0.52}, "alignment_and_images_included_in_r²SCAN_eV": 0.41, "reference_sites_in_r²SCAN": [{"neighbours": "4 Zn at 1.97 to 1.98 Å", "Bader_charge_e": -1.27}]}, {"line": "Zn 2p", "atom": "Zn17", "which": "the Zn whose bonds the defect changes most, or one of several such, which is on or near a site of its own, 5.4 Å from the nearest part of the defect", "neighbours_in_r²SCAN": "3 O at 1.90 Å", "Bader_charge_in_r²SCAN_e": 1.23, "against": "the line of Zn in the perfect crystal", "shift_eV": {"r²SCAN": 1.18, "HSE06": 1.25, "PBEsol": 1.09}, "agreement_between_methods": "The three methods agree on the sign. They span 0.16 eV, or 14% of their mean size.", "parts_in_r²SCAN_eV": {"initial_state": 1.34, "screening": -0.16}, "alignment_and_images_included_in_r²SCAN_eV": 0.37, "reference_sites_in_r²SCAN": [{"neighbours": "4 O at 1.97 to 1.98 Å", "Bader_charge_e": 1.27}]}], "structure_in_r²SCAN": {"shape": "One Au lies 0.48 Å from a 4-fold site of Zn, with 5 O at 2.05 to 2.51 Å. Of the host's other atoms, these have drawn apart: O–Zn from 1.98 to 3.31 Å.", "largest_force_eV_per_Å": 0.02, "triplet_above_the_closed_shell_at_this_structure_and_k_point_eV": 1.4, "nearest_and_most_shifted_atoms": {"columns": "atom, x, y and z (Å from the defect's middle), Bader charge (e), and initial-state shift (eV; Au 4f, O 1s and Zn 2p) from its own site in the perfect crystal, or for one of the defect's own atoms from its reference", "rows": ["Au1 0.000 0.000 0.000 +1.05 +3.16", "O2 1.948 -0.583 -0.233 -1.10 +0.90", "O3 -1.949 -0.581 -0.233 -1.10 +0.90", "O4 -0.001 0.202 -2.049 -1.10 +1.29", "O5 -0.001 0.218 2.061 -1.11 +1.21", "O6 -0.002 2.498 -0.256 -1.25 -0.58", "Zn7 1.798 -0.639 -2.270 +1.27 +0.65", "Zn8 -1.800 -0.639 -2.270 +1.27 +0.65", "Zn9 1.659 -2.489 0.341 +1.28 +0.47", "Zn10 -1.662 -2.489 0.341 +1.28 +0.47", "Zn11 -0.002 2.282 -2.164 +1.27 +0.38", "O12 -0.001 -3.333 -0.312 -1.27 +0.44", "Zn13 1.650 -0.598 2.866 +1.29 +0.43", "Zn14 -1.656 -0.598 2.864 +1.28 +0.44", "Zn15 3.431 0.495 0.388 +1.28 +0.30", "Zn16 -3.434 0.496 0.388 +1.28 +0.30", "Zn17 -0.003 0.380 -5.354 +1.23 +1.34"]}, "references": {"Au_Zn(-1)": "One Au lies 0.78 Å from a 4-fold site of Zn, with 2 O at 2.06 Å and 2 Zn at 2.74 to 2.75 Å."}, "primitive_cell_Å": ["3.2354 0.0000 0.0000", "-1.6177 2.8020 0.0000", "0.0000 0.0000 5.2115"], "supercell_matrix": [[2, 4, -1], [1, -3, -1], [-4, -3, -1]], "nearest_image_Å": 12.4}, "run_times": ["r²SCAN relaxation in VASP, with core levels and a triplet's single point, 2 runs (140 atoms): 721 to 845 s each on 16 vCPUs (AMD EPYC).", "r²SCAN relaxation of the perfect cell in VASP, with core levels (140 atoms): 606 s on 16 vCPUs (AMD EPYC).", "r²SCAN single point in VASP, and its Bader charges in critic2, 3 runs (140 atoms): 315 to 525 s each on 16 vCPUs (AMD EPYC).", "r²SCAN single points without a core hole and with each, in VASP, from a semilocal warm-up, 4 runs (140 atoms): 592 to 1,759 s each on 16 vCPUs (AMD EPYC, Intel Xeon).", "HSE06 single point without a core hole, in VASP, from a semilocal warm-up, 2 runs (140 atoms): 999 to 1,380 s each on 16 vCPUs (AMD EPYC, Intel Xeon).", "HSE06 single point with a core hole, in VASP, from a semilocal warm-up, 4 runs (140 atoms): 1,057 to 2,075 s each on 16 vCPUs (AMD EPYC, Intel Xeon).", "PBEsol single points without a core hole and with each, in VASP, from a semilocal warm-up, 3 runs (140 atoms): 512 to 1,084 s each on 16 vCPUs (AMD EPYC).", "PBEsol single point without a core hole, in VASP, from a semilocal warm-up (140 atoms): 241 s on 16 vCPUs (AMD EPYC)."]}